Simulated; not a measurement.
{"formula": "SrZnCl4", "space_group": "I4_1/a", "property": "relaxed structure and formation energy", "method": {"name": "r²SCAN+rVV10", "program": "dft", "known_error": "On compounds with a large volume per atom in our tests, it missed measured formation enthalpies by 0.06 eV per atom and volumes by 1.7% on average. Its competing phases and elements may have used any of our builds. Put on one zero, their energies agreed within 0.13 meV per atom in nine of ten, but about one magnetic run in fifty ended in another state."}, "notes": ["A learned potential took the relaxation's first steps, and DFT finished it. No distortion of lower symmetry was looked for, except any that an order of spins or orbitals brings, so the crystal may be unstable against one.", "The hull is built from a list of measured and predicted phases of these elements, in the same method. Most of those were relaxed by a learned potential and then loosely by DFT, which in a few left the potential's cell as it was.", "The formation energy is relative to fcc Sr (ferromagnetic in r²SCAN+rVV10, unlike the real metal; the moments lower that metal by about 8 meV per Sr atom), hcp Zn and Cl₂ molecules.", "The gap of a halide in r²SCAN+rVV10 is typically 25 to 35% too narrow, by our tests."], "structure": {"origin_choice": 2, "cell": {"a": 6.468, "c": 14.276}, "sites": [["Sr", "4a", 0, 0.25, 0.125], ["Zn", "4b", 0, 0.25, 0.625], ["Cl", "16f", 0.1572, 0.0078, 0.2927]], "relaxed_in": "r²SCAN+rVV10", "before_relaxation": {"source": "a calculated one from the Materials Project", "space_group": "I4_1/a", "origin_choice": 2, "cell": {"a": 6.504, "c": 14.424}, "sites": [["Sr", "4a", 0, 0.25, 0.125], ["Zn", "4b", 0, 0.25, 0.625], ["Cl", "16f", 0.1555, 0.0085, 0.2938]]}}, "values": {"formation_energy_eV_per_atom": -2.187, "energy_above_hull_meV_per_atom": 0, "cohesive_energy_eV_per_atom": 3.67, "band_gap_eV": 5.21, "gap_is_direct": true, "least_direct_gap_eV": 5.21, "density_g_per_cm3": 3.28, "volume_Å3_per_atom": 24.88, "magnetic_order": "none", "dimensions_of_bonding": 3, "is_polar": false, "nearest_neighbours_Å": {"Zn–Cl": 2.28, "Sr–Cl": 2.96}, "neighbours": {"Sr": "8 Cl (4 at 2.96 and 4 at 3.04 Å) [SrCl₈ triangular dodecahedron]", "Zn": "4 Cl at 2.28 Å [ZnCl₄ tetrahedron, angles 105 to 118°]", "Cl": "1 Zn at 2.28 Å and 2 Sr at 2.96 and 3.04 Å"}, "lowest_mixture_of_other_formulas": [{"formula": "ZnCl2", "space_group": "P4_2/nmc", "share_of_atoms": 0.5, "formation_energy_eV_per_atom": -1.424, "structure_is_from": "the Materials Project"}, {"formula": "SrCl2", "space_group": "Pnma", "share_of_atoms": 0.5, "formation_energy_eV_per_atom": -2.932, "structure_is_by_analogy": true}], "energy_above_that_mixture_meV_per_atom": -9}, "notes_on_the_results": {"notes": ["Through its 8 Cl, Sr shares edges with 4 Sr, and corners with 8 Zn. Through its 4 Cl, Zn shares corners with 8 Sr.", "The SrCl₂ in the mixture lies 9 meV per atom below a measured form, which is in space group Fm-3m (COD 1541509).", "Only estimates put some other structures of this formula higher, so one may still be lower. They rest partly on a stored DFT result in the DFT code's r²SCAN, shifted by a fit to the scale of the DFT code's r²SCAN+rVV10, and partly on a structure that a learned potential relaxed, and DFT didn't. The nearest are in space groups Pnna and Pbcn, and are estimated to lie about 5 and 10 meV per atom higher.", "The relaxed crystal is itself among the listed phases, one from the Materials Project, and the Materials Project or the COD lists a sample in its space group.", "No moments survive from a start with parallel spins.", "The band gap is direct, at Γ."]}, "run_times": {"relaxation_and_ground_state": ["r²SCAN+rVV10 single point, 2 runs (12 atoms): 11 s (32 k-points, spin-polarised) and 15 s (128 k-points) on 4 vCPUs (AMD EPYC).", "r²SCAN+rVV10 relaxation (12 atoms, 32 k-points, 5 steps): 13 s on 4 vCPUs (AMD EPYC).", "r²SCAN+rVV10 single point with band energies (12 atoms, 32 k-points, bands at 49 k-points): 9 s on 16 vCPUs (AMD EPYC).", "r²SCAN+rVV10 single point with band energies (12 atoms, 32 k-points, bands at 3 k-points): 9 s on 4 vCPUs (AMD EPYC).", "Together these used 5.6 vCPU-minutes."]}}